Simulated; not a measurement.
{"formula": "Nb2Ru3Ge2", "space_group": "R3m", "property": "infrared spectrum", "method": {"name": "r²SCAN, from the harmonic vibrations at Γ and the Born charges", "program": "dft", "known_error": "In our tests of r²SCAN on 200 measured infrared and Raman lines of 41 crystals, half of the frequencies were within 1.6% and nine in ten within 7%, soft ones worst, but no intensity was compared with a measurement."}, "notes": ["By symmetry, the optical modes are 6A1 + 6E, seen in both Raman and infrared spectra.", "Only a few kinds of bond are examined in naming a mode's motion, so it may also stretch others.", "The lines are at their harmonic, transverse frequencies. Stability away from Γ wasn't calculated. Intensities are areas, averaged over directions and for a mole of the formula as it's written. A relative one has the largest as 100. Brackets give the direction of the field that is absorbed. Only the main shares of the kinetic energy are given.", "The remaining notes are on the crystal's structure and ground state.", "In an intermetallic compound, boride, carbide or silicide of a transition metal, the gap in r²SCAN can be too wide as well as too narrow."], "caution": "Some of these results are doubtful; see the notes after them.", "structure": {"cell": {"a": 4.29, "c": 20.887}, "sites": [["Nb", "3a", 0, 0, 0], ["Nb", "3a", 0, 0, 0.4899], ["Ru", "3a", 0, 0, 0.1223], ["Ru", "3a", 0, 0, 0.6185], ["Ru", "3a", 0, 0, 0.8713], ["Ge", "3a", 0, 0, 0.2527], ["Ge", "3a", 0, 0, 0.7411]], "relaxed_in": "r²SCAN", "starting_structure": "a calculated one from the Open Quantum Materials Database"}, "values": {"infrared_active_lines": 12, "strongest_line_cm-1": null}, "ground_state": {"method": "r²SCAN", "program": "dft", "energy_above_hull_meV_per_atom": 0, "magnetic_order": "none"}, "notes_on_the_results": {"notes": ["In r²SCAN the gap is only 0.27 eV, under the 0.3 eV that we ask of an infrared spectrum. So the spectrum's numbers are only as calculated, and none but the number of lines counts as a value.", "The Born charges, as means over directions and each element's atoms, are 6.59 for Nb, −6.66 for Ru and 3.40 for Ge. A line's dipole needn't follow from the mean Born charges, since their principal values run from 4.90 to 8.32 for Nb, from −8.11 to −3.82 for Ru and from 2.55 to 4.35 for Ge."]}, "run_times": {"this_property": ["r²SCAN DFPT Γ-point phonons, permittivity and Born charges with their ground state (7 atoms, 196 k-points, further k-points of its own for the field's response): 30 s on 16 vCPUs (AMD EPYC)."]}}